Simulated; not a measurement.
{"formula": "Ti5CrGa2", "space_group": "P-4m2", "property": "relaxed structure and formation energy", "method": {"name": "r²SCAN", "program": "dft", "known_error": "On magnetic metals in our tests, it missed measured formation enthalpies by 0.08 eV per atom and volumes by 2% on average. Its competing phases and elements may have used any of our builds. Put on one zero, their energies agreed within 0.13 meV per atom in nine of ten, but about one magnetic run in fifty ended in another state."}, "notes": ["A learned potential took the relaxation's first steps, and DFT finished it. No distortion of lower symmetry was looked for, except any that an order of spins or orbitals brings, so the crystal may be unstable against one.", "The hull is built from a list of measured and predicted phases of these elements, in the same method. Most of those were relaxed by a learned potential and then loosely by DFT, which in a few left the potential's cell as it was.", "In our tests the cohesive energies of 22 transition metals missed by 0.4 eV per atom on average, and a compound carries its elements' errors in proportion.", "The states at the Fermi level are averaged over about 0.1 eV.", "A label such as Ti1 counts that element's sites, in the structure's order.", "Our list of phases has no other structure of this formula, so none was compared.", "r²SCAN puts the magnetic metals Cr, Fe and Co too low in energy beside many of their compounds, so one that has been made can seem unstable, most of all where that element is among its competing phases. In our tests, the formation energies of CoSb, Co₂P, Zr₂Co, HfCo₂, FeGe, FeSi and Cr₃Si lay about 0.1 to 0.2 eV per atom above measured ones, but those of Pt's alloys with Cr or Fe (CrPt₃, FePt, FePt₃ and Fe₃Pt) lay about as far below.", "r²SCAN can give a metal moments that are too large, or that the real one lacks, and can choose the wrong order."], "caution": "Some of these results are doubtful; see the notes after them.", "structure": {"cell": {"a": 5.014, "c": 5.047}, "sites": [["Ti", "1a", 0, 0, 0], ["Ti", "4k", 0.2485, 0.5, 0.2554], ["Cr", "1d", 0, 0, 0.5], ["Ga", "2g", 0, 0.5, 0.7502]], "relaxed_in": "r²SCAN", "before_relaxation": {"source": "a calculated one from the Open Quantum Materials Database", "space_group": "P-4m2", "cell": {"a": 4.983, "c": 4.954}, "sites": [["Ti", "1a", 0, 0, 0], ["Ti", "4k", 0.2491, 0.5, 0.2584], ["Cr", "1d", 0, 0, 0.5], ["Ga", "2g", 0, 0.5, 0.7471]]}}, "values": {"formation_energy_eV_per_atom": -0.283, "energy_above_hull_meV_per_atom": 63, "cohesive_energy_eV_per_atom": 4.36, "band_gap_eV": 0.0, "states_at_fermi_level_per_eV_per_atom": 0.89, "unenhanced_sommerfeld_coefficient_mJ_per_K2_per_mol_of_atoms": 2.1, "density_g_per_cm3": 5.64, "volume_Å3_per_atom": 15.86, "magnetic_order": "antiferromagnetic", "kind_of_order_is_decided_in_this_method": true, "net_moment_μB_per_formula_unit": 0.0, "dimensions_of_bonding": 3, "is_polar": false, "nearest_neighbours_Å": {"Ti–Ti": 2.49, "Ti–Cr": 2.52, "Ti–Ga": 2.79}, "neighbours": {"Ti1": "2 Cr at 2.52 Å (180° apart), 4 Ga at 2.81 Å and 8 Ti at 3.08 Å", "Ti2": "8 Ti (2 at 2.49 to 2.52 and 6 at 3.05 to 3.13 Å), 4 Ga (1 at 2.79, 2 at 2.81 and 1 at 2.84 Å) and 2 Cr at 3.06 Å", "Cr": "10 Ti (2 at 2.52 and 8 at 3.06 Å) and 4 Ga at 2.81 Å", "Ga": "10 Ti (2 at 2.79, 6 at 2.81 and 2 at 2.84 Å) and 2 Cr at 2.81 Å [icosahedron]"}, "lowest_mixture_of_other_formulas": [{"formula": "Ti3Ga", "space_group": "P6_3/mmc", "share_of_atoms": 0.5, "formation_energy_eV_per_atom": -0.346, "structure_is_from": "the Materials Project"}, {"formula": "Ti2Ga", "space_group": "P6_3/mmc", "share_of_atoms": 0.375, "formation_energy_eV_per_atom": -0.46, "structure_is_from": "the Materials Project"}, {"formula": "Cr", "share_of_atoms": 0.125}], "energy_above_that_mixture_meV_per_atom": 63}, "notes_on_the_results": {"notes": ["The formation energy is relative to ω-Ti (lower in r²SCAN than its usual form), antiferromagnetic bcc Cr and α-Ga.", "In its magnetic order, a distortion strains the crystal by up to 1.0%, which is averaged out in the structure that is given."]}, "run_times": {"relaxation_and_ground_state": ["The learned potential PET-OMat, first guess at the structure, which DFT may not use (8 atoms): 8 s on 4 vCPUs (AMD EPYC).", "r²SCAN single point, 10 runs: from 16 s (8 atoms, 360 k-points, light settings) to 89 s (16 atoms, 180 k-points, spin-polarised, light settings) on 4 vCPUs (Intel Xeon), summing to 7.1 min.", "r²SCAN single point, 8 runs (spin-polarised): from 24 s (16 atoms, 180 k-points, light settings) to 2.0 min (32 atoms, 96 k-points, light settings) on 16 vCPUs (Intel Xeon), summing to 7.7 min.", "r²SCAN relaxation, 2 runs (spin-polarised, 6 steps): 31 s (16 atoms, 144 k-points) and 34 s (8 atoms, 320 k-points) on 16 vCPUs (Intel Xeon).", "r²SCAN single point (16 atoms, 192 k-points, spin-polarised, light settings): 77 s on 16 vCPUs (Intel Xeon).", "r²SCAN single point with band energies (16 atoms, 392 k-points, bands at 170 k-points, spin-polarised): 1.9 min on 16 vCPUs (Intel Xeon).", "Together these used 3.7 vCPU-hours."]}}